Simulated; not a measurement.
{"formula": "Ca2Al2SiO7", "space_group": "P-42_1m", "property": "infrared spectrum", "method": {"name": "r²SCAN, from the harmonic vibrations at Γ and the Born charges", "program": "dft", "known_error": "In our tests of r²SCAN on 200 measured infrared and Raman lines of 41 crystals, half of the frequencies were within 1.6% and nine in ten within 7%, soft ones worst, but no intensity was compared with a measurement."}, "notes": ["By symmetry, the optical modes are 10A1 + 7B1, seen in Raman spectra alone; 10B2 + 18E, seen in both Raman and infrared spectra; and 6A2, seen in neither.", "Only a few kinds of bond are examined in naming a mode's motion, so it may also stretch others.", "The lines are at their harmonic, transverse frequencies. Stability away from Γ wasn't calculated. Intensities are areas, averaged over directions and for a mole of the formula as it's written. A relative one has the largest as 100, and is null where symmetry forbids the line. Brackets give the direction of the field that is absorbed. Only the main shares of the kinetic energy are given.", "The remaining notes are on the crystal's structure and ground state.", "A real form can lie above another if it is made at high pressure or temperature. DFT can also misrank two forms, as r²SCAN puts rutile above anatase, and hcp Co above bcc.", "The gap in r²SCAN is typically 20 to 30% too narrow, by our tests."], "structure": {"cell": {"a": 7.605, "c": 5.121}, "sites": [["Ca", "4e", 0.1555, 0.6555, 0.4847], ["Al", "4e", 0.3556, 0.8556, 0.0262], ["Si", "2a", 0, 0, 0], ["O", "2c", 0, 0.5, 0.822], ["O", "4e", 0.3549, 0.8549, 0.6915], ["O", "8f", 0.0932, 0.151, 0.8213]], "relaxed_in": "r²SCAN", "starting_structure": "a calculated one from the Alexandria database"}, "values": {"infrared_active_lines": 28, "strongest_line_cm-1": 928, "its_intensity_km_per_mol": 1768, "total_intensity_km_per_mol": 7690, "highest_polar_longitudinal_frequency_cm-1": 1014, "lines": [{"frequency_cm-1": 99, "symmetry": "B1", "relative_intensity": null, "raman_active": true, "kinetic_energy": "Ca 86%"}, {"frequency_cm-1": 109, "symmetry": "E (⊥ c)", "relative_intensity": 1, "raman_active": true, "kinetic_energy": "O 64%, Ca 23%"}, {"frequency_cm-1": 111, "symmetry": "A2", "relative_intensity": null, "raman_active": false, "kinetic_energy": "Ca 61%, O 39%"}, {"frequency_cm-1": 147, "symmetry": "E (⊥ c)", "relative_intensity": 14, "raman_active": true, "kinetic_energy": "Ca 57%, O 28%"}, {"frequency_cm-1": 183, "symmetry": "A1", "relative_intensity": null, "raman_active": true, "kinetic_energy": "Ca 68%, O 30%"}, {"frequency_cm-1": 185, "symmetry": "E (⊥ c)", "relative_intensity": 12, "raman_active": true, "kinetic_energy": "Ca 36%, O 34%, Al 27%"}, {"frequency_cm-1": 188, "symmetry": "B1", "relative_intensity": null, "raman_active": true, "kinetic_energy": "O 58%, Si 27%"}, {"frequency_cm-1": 190, "symmetry": "A1", "relative_intensity": null, "raman_active": true, "kinetic_energy": "O 43%, Ca 36%, Al 22%"}, {"frequency_cm-1": 209, "symmetry": "E (⊥ c)", "relative_intensity": 0, "raman_active": true, "kinetic_energy": "Ca 60%, O 23%"}, {"frequency_cm-1": 223, "symmetry": "B2 (∥ c)", "relative_intensity": 16, "raman_active": true, "kinetic_energy": "O 41%, Ca 39%, Si 20%"}, {"frequency_cm-1": 227, "symmetry": "E (⊥ c)", "relative_intensity": 2, "raman_active": true, "kinetic_energy": "O 49%, Ca 41%"}, {"frequency_cm-1": 231, "symmetry": "A2", "relative_intensity": null, "raman_active": false, "kinetic_energy": "O 61%, Ca 34%"}, {"frequency_cm-1": 246, "symmetry": "A1", "relative_intensity": null, "raman_active": true, "kinetic_energy": "Ca 68%, O 25%"}, {"frequency_cm-1": 250, "symmetry": "B1", "relative_intensity": null, "raman_active": true, "kinetic_energy": "O 78%"}, {"frequency_cm-1": 251, "symmetry": "E (⊥ c)", "relative_intensity": 10, "raman_active": true, "kinetic_energy": "O 47%, Ca 42%"}, {"frequency_cm-1": 271, "symmetry": "A1", "relative_intensity": null, "raman_active": true, "kinetic_energy": "O 64%, Al 25%"}, {"frequency_cm-1": 275, "symmetry": "B2 (∥ c)", "relative_intensity": 0, "raman_active": true, "kinetic_energy": "Ca 77%, O 18%"}, {"frequency_cm-1": 276, "symmetry": "A2", "relative_intensity": null, "raman_active": false, "kinetic_energy": "O 80%, Al 19%"}, {"frequency_cm-1": 283, "symmetry": "E (⊥ c)", "relative_intensity": 4, "raman_active": true, "kinetic_energy": "O 90%"}, {"frequency_cm-1": 297, "symmetry": "E (⊥ c)", "relative_intensity": 24, "raman_active": true, "kinetic_energy": "O 68%, Al 22%"}, {"frequency_cm-1": 299, "symmetry": "A1", "relative_intensity": null, "raman_active": true, "kinetic_energy": "O 80%"}, {"frequency_cm-1": 306, "symmetry": "B2 (∥ c)", "relative_intensity": 15, "raman_active": true, "kinetic_energy": "O 51%, Ca 24%, Al 21%"}, {"frequency_cm-1": 345, "symmetry": "B2 (∥ c)", "relative_intensity": 0, "raman_active": true, "kinetic_energy": "O 42%, Al 26%, Ca 21%"}, {"frequency_cm-1": 346, "symmetry": "E (⊥ c)", "relative_intensity": 14, "raman_active": true, "kinetic_energy": "O 64%, Al 22%"}, {"frequency_cm-1": 354, "symmetry": "B1", "relative_intensity": null, "raman_active": true, "kinetic_energy": "O 62%, Al 29%"}, {"frequency_cm-1": 373, "symmetry": "E (⊥ c)", "relative_intensity": 46, "raman_active": true, "kinetic_energy": "O 71%, Al 17%"}, {"frequency_cm-1": 381, "symmetry": "B2 (∥ c)", "relative_intensity": 0, "raman_active": true, "kinetic_energy": "O 82%"}, {"frequency_cm-1": 404, "symmetry": "A2", "relative_intensity": null, "raman_active": false, "kinetic_energy": "O 63%, Al 33%"}, {"frequency_cm-1": 415, "symmetry": "B1", "relative_intensity": null, "raman_active": true, "kinetic_energy": "O 70%, Al 30%"}, {"frequency_cm-1": 426, "symmetry": "A1", "relative_intensity": null, "raman_active": true, "kinetic_energy": "O 75%, Al 22%"}, {"frequency_cm-1": 472, "symmetry": "E (⊥ c)", "relative_intensity": 7, "raman_active": true, "kinetic_energy": "O 70%, Si 27%"}, {"frequency_cm-1": 493, "symmetry": "B2 (∥ c)", "relative_intensity": 0, "raman_active": true, "kinetic_energy": "O 83%"}, {"frequency_cm-1": 536, "symmetry": "E (⊥ c)", "relative_intensity": 5, "raman_active": true, "kinetic_energy": "O 82%"}, {"frequency_cm-1": 604, "symmetry": "E (⊥ c)", "relative_intensity": 25, "raman_active": true, "kinetic_energy": "O 72%, Al 20%", "motion": "stretches Al–O"}, {"frequency_cm-1": 606, "symmetry": "A1", "relative_intensity": null, "raman_active": true, "kinetic_energy": "O 86%"}, {"frequency_cm-1": 617, "symmetry": "A2", "relative_intensity": null, "raman_active": false, "kinetic_energy": "O 67%, Al 32%"}, {"frequency_cm-1": 631, "symmetry": "B2 (∥ c)", "relative_intensity": 6, "raman_active": true, "kinetic_energy": "O 70%, Al 28%"}, {"frequency_cm-1": 642, "symmetry": "A1", "relative_intensity": null, "raman_active": true, "kinetic_energy": "Al 55%, O 45%", "motion": "stretches Al–O"}, {"frequency_cm-1": 663, "symmetry": "E (⊥ c)", "relative_intensity": 8, "raman_active": true, "kinetic_energy": "Al 46%, O 41%", "motion": "stretches Al–O"}, {"frequency_cm-1": 702, "symmetry": "B1", "relative_intensity": null, "raman_active": true, "kinetic_energy": "O 58%, Al 24%, Si 18%", "motion": "stretches Al–O"}, {"frequency_cm-1": 730, "symmetry": "B2 (∥ c)", "relative_intensity": 2, "raman_active": true, "kinetic_energy": "O 52%, Al 36%", "motion": "stretches Al–O"}, {"frequency_cm-1": 793, "symmetry": "E (⊥ c)", "relative_intensity": 6, "raman_active": true, "kinetic_energy": "O 65%, Al 35%", "motion": "stretches Al–O"}, {"frequency_cm-1": 812, "symmetry": "A1", "relative_intensity": null, "raman_active": true, "kinetic_energy": "O 60%, Al 40%", "motion": "stretches Al–O"}, {"frequency_cm-1": 821, "symmetry": "B2 (∥ c)", "relative_intensity": 65, "raman_active": true, "kinetic_energy": "O 52%, Al 47%", "motion": "stretches Al–O"}, {"frequency_cm-1": 879, "symmetry": "E (⊥ c)", "relative_intensity": 29, "raman_active": true, "kinetic_energy": "O 70%, Al 24%", "motion": "stretches Al–O"}, {"frequency_cm-1": 904, "symmetry": "B1", "relative_intensity": null, "raman_active": true, "kinetic_energy": "O 65%, Si 34%", "motion": "stretches Si–O"}, {"frequency_cm-1": 921, "symmetry": "A2", "relative_intensity": null, "raman_active": false, "kinetic_energy": "O 88%", "motion": "stretches Al–O and Si–O"}, {"frequency_cm-1": 922, "symmetry": "A1", "relative_intensity": null, "raman_active": true, "kinetic_energy": "O 94%", "motion": "stretches Si–O and Al–O"}, {"frequency_cm-1": 928, "symmetry": "E (⊥ c)", "relative_intensity": 100, "raman_active": true, "kinetic_energy": "O 58%, Si 42%", "motion": "stretches Si–O"}, {"frequency_cm-1": 964, "symmetry": "B2 (∥ c)", "relative_intensity": 23, "raman_active": true, "kinetic_energy": "O 69%, Si 30%", "motion": "stretches Si–O"}, {"frequency_cm-1": 1011, "symmetry": "E (⊥ c)", "relative_intensity": 0, "raman_active": true, "kinetic_energy": "O 64%, Si 32%", "motion": "stretches Si–O"}]}, "ground_state": {"method": "r²SCAN", "program": "dft", "energy_above_hull_meV_per_atom": 23, "magnetic_order": "none"}, "notes_on_the_results": {"notes": ["The Born charges, as means over directions and each element's atoms, are 2.40 for Ca, 2.48 for Al, 3.12 for Si and −1.84 for O. A line's dipole needn't follow from the mean Born charges, since their principal values run from −2.36 to −1.38 for O.", "The remaining notes are on the crystal's structure and ground state.", "The crystal lies 23 meV per atom above another structure of this formula, one from the Materials Project in space group P2_1."]}, "run_times": {"this_property": ["r²SCAN DFPT Γ-point phonons, permittivity and Born charges with their ground state (24 atoms, 45 k-points, further k-points of its own for the field's response): 85 s on 16 vCPUs (Intel Xeon)."]}}